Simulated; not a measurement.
{"formula": "TaVMo2", "space_group": "P4/mmm", "property": "orbital make-up of the electronic states", "method": {"name": "r²SCAN, with Löwdin's projections of the states", "program": "our DFT code", "known_error": "In our tests on 61 crystals, our DFT code and VASP agreed within 0.05 eV on a centre and 1 point on a share nine times in ten, but another choice of orbitals often changes a share by 10 to 60% of itself, and typically moves a centre by 0.1 eV, or by 0.3 for an early metal's d and 0.7 for a metal's p."}, "notes": ["Our DFT code projects the states on free atoms' orbitals, made orthogonal by Löwdin's method, and our own script averages over energy, so counts and shares are approximate.", "A shell's centre is the mean energy of the middle 80% of its filled states, over all its element's atoms, and its marks are the means around their 10% and 90% points. Its count includes its share of the bonds, so a formally empty shell has one too.", "Energies are from the Fermi level, and states are counted down to −17 eV. A shell may have gaps between its marks, so its centre is a mean and needn't be a level. Weight in a distant band can pull a mark far out, and the centre too.", "Densities of states are of both spins, and are converged to about 5%, except beside narrow peaks and in dips. Those at the Fermi level are averaged over about 0.1 eV, so beside a steep edge they take in its tail.", "The rest of the states lies in shells that aren't named, such as most elements' outer s, or in no orbital, as between the atoms. Most metals' empty p shells aren't projected on, so their neighbours' counts and shares take in part of that weight.", "These states are calculated without spin–orbit coupling, which would split Ta 5d."], "structure": {"cell": {"a": 3.143, "c": 6.278}, "sites": [["Ta", "1a", 0, 0, 0], ["V", "1b", 0, 0, 0.5], ["Mo", "2h", 0.5, 0.5, 0.2603]], "relaxed_in": "r²SCAN", "starting_structure": "a calculated one from the Alexandria database"}, "values": {"filled_shells": {"Ta 5d": {"electrons_per_atom": 3.9, "centre_eV": -2.18, "lower_mark_eV": -4.0, "upper_mark_eV": -0.5}, "V 3d": {"electrons_per_atom": 3.8, "centre_eV": -1.49, "lower_mark_eV": -3.3, "upper_mark_eV": -0.4}, "Mo 4d": {"electrons_per_atom": 5.3, "centre_eV": -2.05, "lower_mark_eV": -3.9, "upper_mark_eV": -0.5}}, "states_at_the_fermi_level_per_eV_per_atom": 0.62, "mean_states_per_eV_per_atom_in_ranges_from_the_fermi_level": {"−1.5 to 0 eV": 1.36, "−0.3 to 0 eV": 0.97, "0 to 0.3 eV": 0.54, "0 to 1.5 eV": 0.49}, "shares_at_the_fermi_level_percent": {"Mo 4d": 43, "V 3d": 23, "Ta 5d": 15, "the rest": 20}, "states_at_the_fermi_level_per_eV_per_atom_of_its_element": {"Ta 5d": 0.37, "V 3d": 0.57, "Mo 4d": 0.53}}, "ground_state": {"method": "r²SCAN", "program": "our DFT code", "energy_above_hull_meV_per_atom": 41, "magnetic_order": "none"}, "notes_on_the_results": {"notes": ["Within 1.5 eV of the Fermi level the density of states, per eV and atom and averaged over about 0.1 eV, is highest (1.82) at −0.60 eV. It stays above half of that from −2.33 to −0.12 eV, which reaches beyond those 1.5 eV. Within 1.5 eV of the Fermi level it is lowest (0.36) at +1.20 eV."]}, "run_times": {"this_property": ["Our DFT code, r²SCAN single point with density of states (4 atoms, 726 k-points, 4,851-point k-mesh for the density of states): 19 s on 4 vCPUs (AMD EPYC)."]}}